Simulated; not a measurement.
{"title": "HF turning OH into H₂O, on hydroxylated tetragonal SrTiO₃(001), SrO-ended, with 3.3 OH that bridge two Sr and 3.3 lattice OH per nm², with its F going to Sr", "sort": "an anion's removal by an acid", "process": "chemical etching, by neutral molecules or atoms in a vacuum, with no ions, light or solvent", "equation": "*Sr + *OH + HF(g) → *Sr–F + H₂O(g)", "notation": "A star marks an atom that is bound to the rest of the solid, a dot a dangling bond, and (g) one molecule or atom in the gas.", "surface": "hydroxylated tetragonal SrTiO₃(001), SrO-ended, with 3.3 OH that bridge two Sr and 3.3 lattice OH per nm².", "molecules": ["HF, hydrogen fluoride"], "series": [{"series": "A molecule parts over two of the surface's atoms (the proton's relay: none; the surface: hydroxylated tetragonal SrTiO₃(001), SrO-ended, with 3.3 OH that bridge two Sr and 3.3 lattice OH per nm²; the atoms to which its halves are drawn: Sr and OH)", "what_changes": "the etchant", "here": "HF"}, {"series": "A molecule parts over two of the surface's atoms (the etchant: HF; the surface: hydroxylated tetragonal SrTiO₃(001), SrO-ended, with 3.3 OH that bridge two Sr and 3.3 lattice OH per nm²; the atoms to which its halves are drawn: Sr and OH)", "what_changes": "the proton's relay", "here": "none"}, {"series": "A molecule parts over two of the surface's atoms (the etchant: HF; the proton's relay: none; the atoms to which its halves are drawn: a cation and OH)", "what_changes": "the surface and its site", "here": "hydroxylated tetragonal SrTiO₃(001), SrO-ended, with 3.3 OH that bridge two Sr and 3.3 lattice OH per nm²; Sr and OH"}], "method": {"slab": "The slab was cut from the bulk crystal, with 5 planes, of which the lowest 2 are held. Water was split on it, at places that were sought with the learned potential PET-MAD and ranked in r²SCAN+rVV10. Its back has the same ending, which is held too. For this record DFT relaxed all but the 52 held atoms of the slab's 120 (Sr₂₄Ti₁₆H₁₆O₆₄), in a periodic cell of 11.00 by 11.00 Å at 90° (1.21 nm²) that is 27.5 Å high.", "dft": "Plane-wave PAW DFT, with a cutoff of 570 eV (around which the plane waves fade out), a 2×2 mesh of k-points shifted from Γ by 0.5 and 0.5 of a step, Gaussian smearing of 0.01 eV and a dipole correction. Each gas is one molecule in a box, at the same cutoff. Structures were converged on r²SCAN+rVV10's own forces, to 0.03 eV/Å unless a doubt says otherwise, by our optimiser, in which a learned potential only chooses the next point. Each energy is then a single point with a search for lower electronic states, magnetic ones included. The values in HSE06-D3(BJ), rev-vdW-DF2, RPBE and ωB97M-V are such single points on r²SCAN+rVV10's structures, and not those methods' own minima or saddles. RPBE has no dispersion term, so can put a state that dispersion binds, as it does a large adsorbed molecule, far too high.", "search": "Paths were searched with the potential PET-MAD (PET-MAD-S 1.6, learned from r²SCAN without spin), with D3(BJ) added. From 3 choices of reacting atoms it relaxed 128 poses with the bonds half made, tried to climb from 1 of them to saddles, and drove the bonds from 16 other starts, and found 7 paths, repeats included. The choices were of these sorts: over two bonded atoms; over two atoms that aren't bonded. One of the lowest paths was then tried in DFT. A lower path, or another reaction altogether, may exist. Any barrier between the gas and the path's start wasn't searched for in DFT. Beside those counts, a second search from 21 new starts, with another learned potential, offered DFT no further path. The lowest product was also sought by a second search, from new starts.", "zero_point_terms": "They are harmonic, from the vibrations of 7 atoms at and around the reacting bonds, with all the others held."}, "known_errors": ["This sort of step hasn't been checked against measurements. Where 17 saddles from the same search were set against experiments, mostly for small molecules on silicon and metals, r²SCAN+rVV10's energy from the gas was off by 0.38 eV on average (70% of their mean size), and too low in 16.", "In a random 44 steps with a whole barrier, a harder search from another seed moved that by a mean 0.04 eV (3%), and lowered no highest saddle by over 0.05 eV, but in two it found only a barrier 0.3 or 0.5 eV (5 or 48%) higher. Of eight with a partial or stray path, it lowered one by 1.05 eV (75% of those barriers' mean). Of 11 with no barrier, it gave a saddle in one. ", "Energies are electronic ones, extrapolated to no smearing, with no zero-point, thermal or entropy terms and no spin–orbit coupling. They hold for this slab and coverage, and the slab's size wasn't varied for this case."], "doubts": ["Some of these results are doubtful; see the notes after them."], "reacting_bonds": {"mechanism_searched": "The molecule's F goes to Sr. Its H goes to OH, which leaves as H₂O.", "site_and_mechanism": "over two bonded atoms", "bonds_to_form": ["Sr97–F121", "O113–H122"], "bonds_to_break": ["F121–H122"], "bonds_free_to_break_or_stay": ["O113–Sr97", "O113–Sr101"]}, "outcome": "No barrier was found along this path. DFT followed it downhill to the reacted state. It starts 0.09 eV below the reactants apart, with the gas's nearest atom 2.8 Å from one of the surface's. The step's largest rise is from the path's end to the products apart.", "values": [{"quantity": "barrier from the path's start to its end", "definition": "No saddle was found, in r²SCAN+rVV10. The other methods didn't test that.", "eV": {"r²SCAN+rVV10": 0.0}}, {"quantity": "largest rise", "definition": "Each method's own largest rise from one state to a later one, between the reactants and the products, among the states that it calculated. In r²SCAN+rVV10 it's from the path's end to the products apart. In r²SCAN+rVV10 its surface after the step lies 0.74 eV above the lowest product found, so a better way to the gas may need up to that much less.", "eV": {"r²SCAN+rVV10": 1.37, "HSE06-D3(BJ)": 1.33, "rev-vdW-DF2": 1.23, "RPBE": 0.69, "ωB97M-V": 1.3}, "agreement": "The slab's 4 methods with dispersion span 0.14 eV, or 10% of r²SCAN+rVV10's value.", "zero_point_term_to_add_eV": {"r²SCAN+rVV10": -0.12}}, {"quantity": "reaction energy", "definition": "The energy of the products apart less that of the reactants apart. It's negative where the step releases energy. The surface after was relaxed from this path's end, and may not be in its lowest form.", "eV": {"r²SCAN+rVV10": -0.06, "HSE06-D3(BJ)": 0.0, "rev-vdW-DF2": -0.09, "RPBE": -0.39, "ωB97M-V": -0.07}, "agreement": "The slab's 4 methods with dispersion span 0.09 eV. RPBE, without dispersion, has the same sign as r²SCAN+rVV10.", "zero_point_term_to_add_eV": {"r²SCAN+rVV10": 0.01}}, {"quantity": "reaction energy to the lowest product found", "definition": "The same equation's energy, to the lowest product of a separate search over sites and conformers, which a learned potential proposed and DFT relaxed. No path to that product was calculated. This case's series take this value. Its route or site: over two bonded atoms. In it Sr97 is bonded to F121, O91, O105, O95, O78, O83, O93 and O69; Sr101 is bonded to F121, O91, O106, O94, O79, O81, O93 and O71; F121 is bonded to Sr101 and Sr97.", "eV": {"r²SCAN+rVV10": -0.8, "HSE06-D3(BJ)": -0.75, "rev-vdW-DF2": -0.75, "RPBE": -0.82, "ωB97M-V": -0.79}, "agreement": "The slab's 4 methods with dispersion agree on the sign, and span 0.05 eV, or 6% of r²SCAN+rVV10's value. RPBE, without dispersion, has the same sign as r²SCAN+rVV10."}, {"quantity": "reaction energy before anything leaves", "definition": "The energy of the path's end less that of the reactants apart.", "eV": {"r²SCAN+rVV10": -1.42, "HSE06-D3(BJ)": -1.33, "rev-vdW-DF2": -1.31, "RPBE": -1.08, "ωB97M-V": -1.36}, "agreement": "The slab's 4 methods with dispersion agree on the sign, and span 0.11 eV, or 8% of r²SCAN+rVV10's value. RPBE, without dispersion, has the same sign as r²SCAN+rVV10.", "zero_point_term_to_add_eV": {"r²SCAN+rVV10": 0.12}}, {"quantity": "desorption energy of what leaves", "definition": "The energy of the products apart less that of the path's end. It includes the surface's relaxation afterwards, and no barrier to it was searched for. In r²SCAN+rVV10 its surface after the step lies 0.74 eV above the lowest product found, so a better way to the gas may need up to that much less.", "eV": {"r²SCAN+rVV10": 1.37, "HSE06-D3(BJ)": 1.33, "rev-vdW-DF2": 1.23, "RPBE": 0.69, "ωB97M-V": 1.3}, "agreement": "The slab's 4 methods with dispersion agree on the sign, and span 0.14 eV, or 10% of r²SCAN+rVV10's value. RPBE, without dispersion, has the same sign as r²SCAN+rVV10.", "zero_point_term_to_add_eV": {"r²SCAN+rVV10": -0.12}}], "states": {"about": "All of these are r²SCAN+rVV10's, unless a key names another method. An atom's number is its place in the cell, and a bonded neighbour is any atom within about 1.3 times the sum of the covalent radii, which at a saddle can be a mere contact. Energies count from the surface before the step, with any arriving gas far away. Stiff vibrations are the harmonic ones above 1300 cm⁻¹, of the atoms around the reacting bonds alone. A slab's gap and edges are those of the whole thin slab at its k-points, surface states and underside included, so they aren't the material's own. Those points omit Γ, so they can overstate even the slab's gap, and serve only to compare states. Where a molecule has no bound empty level, its LUMO is a state of its box. The dipole is the whole cell's, and is positive where its positive end is on top.", "in_order": [{"state": "the surface before the step", "is": "a minimum", "lengths_Å": {"O113–Sr97": 2.54, "O113–Sr101": 2.54}, "stiff_vibrations_per_cm": [2696, 3873], "bonded_neighbours_Å": {"Sr97": "8 O at 2.53 to 2.93", "Sr101": "8 O at 2.54 to 2.92", "O113": "H117 0.96, Sr97 2.54, Sr101 2.54"}, "bader_charges_e": {"Sr97": 1.63, "Sr101": 1.63, "O113": -1.33}, "gap_eV": {"r²SCAN+rVV10": 2.67, "HSE06-D3(BJ)": 3.81}, "band_edges_from_the_vacuum_eV": {"r²SCAN+rVV10": {"highest_filled": -4.85, "lowest_empty": -2.18}, "HSE06-D3(BJ)": {"highest_filled": -5.55, "lowest_empty": -1.74}}, "dipole_e_Å": 0.0}, {"state": "the arriving gas", "is": "a molecule of HF", "lengths_Å": {"F121–H122": 0.92}, "stiff_vibrations_per_cm": [4095], "bonded_neighbours_Å": {"F121": "H122 0.92", "H122": "F121 0.92"}, "bader_charges_e": {"F121": -0.72, "H122": 0.72}, "homo_lumo_gap_eV": {"r²SCAN+rVV10": 9.73, "HSE06-D3(BJ)": 10.74}}, {"state": "the path's start", "is": "no minimum, but the point from which DFT's free relaxation began, as the potential's search placed it", "energy_eV": -0.09, "lengths_Å": {"Sr97–F121": 5.24, "O113–H122": 3.28, "F121–H122": 0.92, "O113–Sr97": 2.56, "O113–Sr101": 2.56}}, {"state": "the path's end", "is": "a minimum", "energy_eV": -1.42, "lengths_Å": {"Sr97–F121": 2.44, "O113–H122": 1.03, "F121–H122": 1.46, "O113–Sr97": 3.11, "O113–Sr101": 2.66}, "stiff_vibrations_per_cm": [1669, 2552, 3576, 3848], "bonded_neighbours_Å": {"Sr97": "F121 2.44, 9 O at 2.50 to 3.11", "Sr101": "8 O at 2.50 to 2.79", "O113": "H117 0.96, H122 1.03, Sr101 2.66, Sr97 3.11", "F121": "Sr97 2.44, Sr104 2.51", "H122": "O113 1.03"}, "bader_charges_e": {"Sr97": 1.63, "Sr101": 1.62, "O113": -1.27, "F121": -0.84, "H122": 0.67}, "gap_eV": {"r²SCAN+rVV10": 2.63, "HSE06-D3(BJ)": 3.77}, "dipole_e_Å": -0.04, "other_bonds_since_the_reactants": "Sr104–F121 formed, and O84–Sr104 parted"}, {"state": "the surface after the step", "is": "a minimum", "lengths_Å": {"Sr97–F121": 2.32}, "stiff_vibrations_per_cm": [3690], "bonded_neighbours_Å": {"Sr97": "F121 2.32, 8 O at 2.53 to 3.02", "Sr101": "8 O at 2.51 to 3.06", "F121": "Sr97 2.32, Sr104 2.37"}, "bader_charges_e": {"Sr97": 1.63, "Sr101": 1.62, "F121": -0.86}, "gap_eV": {"r²SCAN+rVV10": 2.61, "HSE06-D3(BJ)": 3.75}, "band_edges_from_the_vacuum_eV": {"r²SCAN+rVV10": {"highest_filled": -5.14, "lowest_empty": -2.54}, "HSE06-D3(BJ)": {"highest_filled": -5.85, "lowest_empty": -2.1}}, "dipole_e_Å": -0.24, "other_bonds_since_the_reactants": "Sr104–F121 formed, and O84–Sr104 parted"}, {"state": "the leaving gas", "is": "a molecule of H₂O", "lengths_Å": {"O113–H122": 0.96}, "stiff_vibrations_per_cm": [1642, 3811, 3914], "bonded_neighbours_Å": {"O113": "H117 0.96, H122 0.96", "H122": "O113 0.96"}, "bader_charges_e": {"O113": -1.14, "H122": 0.57}, "homo_lumo_gap_eV": {"r²SCAN+rVV10": 7.22, "HSE06-D3(BJ)": 7.97}}]}, "structures": {"about": "Positions in Å of the reacting groups and the atoms that hold them, with the vacuum along +z. The minima and saddles are r²SCAN+rVV10's. The slab is periodic in its plane, so two bonded atoms may be printed a cell apart.", "the path's start": "Sr97 8.30 10.91 16.31; Sr101 5.60 8.22 16.30; Sr104 10.98 8.34 16.28; O113 6.66 9.85 17.96; H117 6.51 10.05 18.89; F121 8.17 9.40 21.32; H122 8.22 8.77 20.64", "the path's end": "Sr97 8.36 11.04 16.24; Sr101 5.56 8.14 16.20; Sr104 10.76 8.59 16.64; O113 6.69 9.38 18.27; H117 6.43 9.62 19.16; F121 9.13 9.73 18.16; H122 7.72 9.37 18.28"}, "notes_on_the_results": {"doubts": ["This slab is the plain cut of the crystal's low-temperature form, and leaves out any reconstruction of the real face. Its octahedra have turned to tilt mainly about an axis in the plane, unlike the bare slab's. Its indices are the cubic cell's."]}, "run_times": ["search for the step's paths with the learned potential PET-MAD and D3(BJ) (122 atoms): 975 s on 16 vCPUs (AMD EPYC).", "starts for a second search with the learned potential PET-MAD and D3(BJ) (122 atoms): 514 s on 8 vCPUs (AMD EPYC).", "searches for saddles and their ends with a learned potential, and not DFT (122 atoms): 32 s on one shared H100.", "r²SCAN+rVV10 relaxation, with the learned potential PET-MAD choosing the steps, 5 runs (119 to 120 atoms): 117 to 177 s each on 16 vCPUs (AMD EPYC, AMD EPYC 9755, Intel Xeon).", "r²SCAN+rVV10 single point, with a search for lower electronic states, 7 runs (119 to 122 atoms): 242 to 838 s each on 16 vCPUs (AMD EPYC, Intel Xeon).", "r²SCAN+rVV10 relaxation of a molecule in the DFT code, with the learned potential PET-MAD choosing the steps, 2 runs (2 to 3 atoms): 11 to 15 s each on 8 vCPUs (AMD EPYC).", "r²SCAN+rVV10 single point of a molecule in the DFT code, with a search for lower electronic states, 2 runs (2 to 3 atoms): 13 to 17 s each on 8 vCPUs (AMD EPYC).", "r²SCAN+rVV10 search for saddles and their ends in the DFT code, with the learned potential PET-MAD choosing the steps (122 atoms): 542 s on 16 vCPUs (AMD EPYC).", "search for the lowest product with the learned potential PET-MAD and D3(BJ) (122 atoms): 438 s on 16 vCPUs (AMD EPYC).", "first guesses at the step's saddles with the learned potential PET-MAD and D3(BJ) (122 atoms): 432 s on 16 vCPUs (AMD EPYC).", "relaxations with a learned potential, and not DFT (119 atoms): 29 s on one shared H100.", "checks of the proposed structures with the learned potential PET-MAD and D3(BJ) (122 atoms): 57 s on 8 vCPUs (AMD EPYC).", "relaxations with the learned potential PET-MAD and D3(BJ) (119 atoms): 65 s on 8 vCPUs (AMD EPYC).", "rev-vdW-DF2 single point, with a search for lower electronic states, 2 runs (119 to 120 atoms): 169 to 226 s each on 16 vCPUs (AMD EPYC, Intel Xeon).", "RPBE single point, with a search for lower electronic states, 2 runs (119 to 120 atoms): 211 to 379 s each on 16 vCPUs (Intel Xeon).", "HSE06-D3(BJ) single point, with a search for lower electronic states, 2 runs (119 to 120 atoms): 1,791 to 1,974 s each on 16 vCPUs (Intel Xeon).", "a run of the DFT code that needed more memory, 3 runs (119 to 120 atoms): 1,252 to 2,846 s each on 16 vCPUs (AMD EPYC, Intel Xeon).", "ωB97M-V single point, with a search for lower electronic states, 2 runs (119 to 120 atoms): 80 to 84 s each on one H100.", "rev-vdW-DF2 single point of a molecule in the DFT code, with a search for lower electronic states, 2 runs (2 to 3 atoms): 9 to 19 s each on 8 vCPUs (AMD EPYC, Intel Xeon).", "RPBE single point of a molecule in the DFT code, with a search for lower electronic states, 2 runs (2 to 3 atoms): 6 to 10 s each on 8 vCPUs (AMD EPYC, Intel Xeon).", "HSE06-D3(BJ) single point of a molecule in the DFT code, with a search for lower electronic states, 2 runs (2 to 3 atoms): 12 to 20 s each on 8 vCPUs (AMD EPYC, Intel Xeon).", "ωB97M-V single point of a molecule in the DFT code, with a search for lower electronic states, 2 runs (2 to 3 atoms): 30 to 68 s each on 8 vCPUs (AMD EPYC, Intel Xeon).", "rev-vdW-DF2 single points on 2 structures in the DFT code, with a search for lower electronic states (122 atoms): 507 s on 16 vCPUs (Intel Xeon).", "RPBE single points on 2 structures in the DFT code, with a search for lower electronic states (122 atoms): 407 s on 16 vCPUs (Intel Xeon).", "HSE06-D3(BJ) single points on 2 structures in the DFT code, with a search for lower electronic states (122 atoms): 8,020 s on 16 vCPUs (Intel Xeon).", "ωB97M-V single points on 2 structures in the DFT code, with a search for lower electronic states (122 atoms): 195 s on one H100.", "r²SCAN+rVV10 force constants by finite differences in the DFT code, 3 runs (119 to 122 atoms): 569 to 1,925 s each on 16 vCPUs (Intel Xeon).", "r²SCAN+rVV10 force constants by finite differences in the DFT code, 2 runs (2 to 3 atoms): 25 to 68 s each on 8 vCPUs (AMD EPYC, Intel Xeon)."]}